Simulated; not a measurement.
{"series": "exchange with a surface group, as the crystal changes (reaction: SiH₄(g) + NH₂* → NH(SiH₃)* + H₂(g); face: (10-10); cover of the other sites: none; other atom's group: H)", "what_changes": "the crystal", "about": "These values are gathered from the members' own records, and the series may have further members that aren't given here. A pair of members is compared in the methods that have both. The methods disagree on it if two put it in opposite orders, each by more than any stated margin, and it's otherwise too close to tell if one is within that margin. Signs are counted likewise. A percentage is null where the mean size is within the margin. Agreement between methods doesn't show that they're right.", "quantities": [{"quantity": "the adsorption energy, in eV", "methods_and_checks": ["Plane-wave PAW DFT on slabs in the DFT code, with no zero-point terms. A learned potential proposed the structures, r²SCAN+rVV10 converged them, and any other method is a single point on those. This sort of step hasn't been checked against measurements. Where 17 of our saddles' energies from the gas were set against experiments, mostly for small molecules on silicon and metals, r²SCAN+rVV10 was off by 0.38 eV on average (70% of their mean size), and too low in 16. On the same structures the error was 0.30 eV (55%) in rev-vdW-DF2, 0.28 eV (51%) in RPBE. RPBE has no dispersion term, so can put a state that dispersion binds, as it does a large adsorbed molecule, far too high. The methods' agreement is therefore also counted without it."], "members": [{"member": "AlN, at a surface Al atom", "note": "Its own record lists a doubt. In its adsorbed state a bond of the surface's own has already changed. Its barrier is out of a deeper well, in which a ligand has passed to the surface.", "r²SCAN+rVV10": -0.51, "HSE06-D3(BJ)": -0.63, "rev-vdW-DF2": -0.43, "RPBE": -0.02, "ωB97M-V": -0.51}, {"member": "GaN, at a surface Ga atom", "note": "Its own record lists a doubt. In its adsorbed state a bond of the surface's own has already changed. Its path starts with one bond already parted, for which no saddle was located. Its barrier is out of a deeper well, in which a ligand has passed to the surface.", "r²SCAN+rVV10": -0.56, "HSE06-D3(BJ)": -0.69, "rev-vdW-DF2": -0.38, "RPBE": 0.1, "ωB97M-V": -0.5}], "agreement": {"margin": 0.03, "all methods but RPBE": {"on_each_member's_sign": {"agree": 2, "disagree": 0}, "on_each_pair's_order": {"agree": 0, "disagree": 1}}, "all methods": {"on_each_member's_sign": {"agree": 0, "disagree": 1, "too_close_to_tell": 1}, "on_each_pair's_order": {"agree": 0, "disagree": 1}}, "HSE06-D3(BJ) against r²SCAN+rVV10": {"on_each_member's_sign": {"agree": 2, "disagree": 0}, "on_each_pair's_order": {"agree": 1, "disagree": 0}, "mean_difference": -0.125, "mean_absolute_difference_as_percent_of_the_mean_size": 23.4, "mean_absolute_difference_in_changes_between_members_as_percent_of_their_mean_size": 20.0}, "rev-vdW-DF2 against r²SCAN+rVV10": {"on_each_member's_sign": {"agree": 2, "disagree": 0}, "on_each_pair's_order": {"agree": 0, "disagree": 1}, "mean_difference": 0.13, "mean_absolute_difference_as_percent_of_the_mean_size": 24.3, "mean_absolute_difference_in_changes_between_members_as_percent_of_their_mean_size": 200.0}, "ωB97M-V against r²SCAN+rVV10": {"on_each_member's_sign": {"agree": 2, "disagree": 0}, "on_each_pair's_order": {"agree": 0, "disagree": 0, "too_close_to_tell": 1}, "mean_difference": 0.03, "mean_absolute_difference_as_percent_of_the_mean_size": 5.6, "mean_absolute_difference_in_changes_between_members_as_percent_of_their_mean_size": 120.0}, "RPBE against r²SCAN+rVV10": {"on_each_member's_sign": {"agree": 0, "disagree": 1, "too_close_to_tell": 1}, "on_each_pair's_order": {"agree": 0, "disagree": 1}, "mean_difference": 0.575, "mean_absolute_difference_as_percent_of_the_mean_size": 107.5, "mean_absolute_difference_in_changes_between_members_as_percent_of_their_mean_size": 340.0}}}, {"quantity": "the reaction energy, in eV", "methods_and_checks": ["Plane-wave PAW DFT on slabs in the DFT code, with no zero-point terms. A learned potential proposed the structures, r²SCAN+rVV10 converged them, and any other method is a single point on those. This sort of step hasn't been checked against measurements. Where 17 of our saddles' energies from the gas were set against experiments, mostly for small molecules on silicon and metals, r²SCAN+rVV10 was off by 0.38 eV on average (70% of their mean size), and too low in 16. On the same structures the error was 0.30 eV (55%) in rev-vdW-DF2, 0.28 eV (51%) in RPBE. RPBE has no dispersion term, so can put a state that dispersion binds, as it does a large adsorbed molecule, far too high. The methods' agreement is therefore also counted without it."], "members": [{"member": "AlN, at a surface Al atom", "note": "Its own record lists a doubt. Its barrier is out of a deeper well, in which a ligand has passed to the surface.", "r²SCAN+rVV10": -0.67, "HSE06-D3(BJ)": -0.74, "rev-vdW-DF2": -0.56, "RPBE": -0.17, "ωB97M-V": -0.64}, {"member": "GaN, at a surface Ga atom", "note": "Its own record lists a doubt. Its barrier is out of a deeper well, in which a ligand has passed to the surface.", "r²SCAN+rVV10": -0.75, "HSE06-D3(BJ)": -0.8, "rev-vdW-DF2": -0.61, "RPBE": -0.2, "ωB97M-V": -0.73}, {"member": "InN, at a surface In atom", "note": "Its own record lists a doubt.", "r²SCAN+rVV10": -0.47, "HSE06-D3(BJ)": -0.57, "rev-vdW-DF2": -0.36, "RPBE": -0.01}], "agreement": {"margin": 0.03, "all methods but RPBE": {"on_each_member's_sign": {"agree": 3, "disagree": 0}, "on_each_pair's_order": {"agree": 3, "disagree": 0}}, "all methods": {"on_each_member's_sign": {"agree": 2, "disagree": 0, "too_close_to_tell": 1}, "on_each_pair's_order": {"agree": 2, "disagree": 0, "too_close_to_tell": 1}}, "HSE06-D3(BJ) against r²SCAN+rVV10": {"on_each_member's_sign": {"agree": 3, "disagree": 0}, "on_each_pair's_order": {"agree": 3, "disagree": 0}, "mean_difference": -0.0733, "mean_absolute_difference_as_percent_of_the_mean_size": 11.6, "mean_absolute_difference_in_changes_between_members_as_percent_of_their_mean_size": 17.9}, "rev-vdW-DF2 against r²SCAN+rVV10": {"on_each_member's_sign": {"agree": 3, "disagree": 0}, "on_each_pair's_order": {"agree": 3, "disagree": 0}, "mean_difference": 0.12, "mean_absolute_difference_as_percent_of_the_mean_size": 19.0, "mean_absolute_difference_in_changes_between_members_as_percent_of_their_mean_size": 10.7}, "ωB97M-V against r²SCAN+rVV10": {"on_each_member's_sign": {"agree": 2, "disagree": 0}, "on_each_pair's_order": {"agree": 1, "disagree": 0}, "mean_difference": 0.025, "mean_absolute_difference_as_percent_of_the_mean_size": 3.5, "mean_absolute_difference_in_changes_between_members_as_percent_of_their_mean_size": 12.5}, "RPBE against r²SCAN+rVV10": {"on_each_member's_sign": {"agree": 2, "disagree": 0, "too_close_to_tell": 1}, "on_each_pair's_order": {"agree": 2, "disagree": 0, "too_close_to_tell": 1}, "mean_difference": 0.503, "mean_absolute_difference_as_percent_of_the_mean_size": 79.9, "mean_absolute_difference_in_changes_between_members_as_percent_of_their_mean_size": 32.1}}}]}